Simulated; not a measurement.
{"formula": "CaMn(SO4)2", "space_group": "C2/m", "property": "electronic permittivity and Born charges", "method": {"name": "HSE06 perturbation theory, with the ions held, on the structure from r²SCAN+U (U = 1.7 eV on Mn), in its magnetic order and averaged over that order's domains", "program": "dft", "known_error": "In our tests of HSE06 on 15 magnetic insulators, beside four in which it gave no value or didn't finish, the electronic permittivity was typically 6% from the measured one, and no crystal's mean error was much over 10%, except in two compounds of Eu, whose values were 20 and 51% too high."}, "notes": ["The indices and the reflectance, at normal incidence, hold well below the gap and above the vibrations, and the polarisability is by Clausius and Mossotti's relation. A single permittivity is a mean over directions, and the single index and the reflectance follow from the mean electronic permittivity. The principal indices are listed lowest first, and the birefringence is their spread.", "Tensors have x along a and y in the plane of a and b, and a Born tensor is that of the atom at its site's listed position, with a row for each direction of the field. An element's sites are numbered in the structure's order.", "The remaining notes are on the crystal's structure and ground state.", "In our tests on oxides of divalent Mn or Ni, the gap in r²SCAN with a U was mostly too narrow, by up to 1.8 eV.", "r²SCAN+U can choose the wrong magnetic order, or give one to a crystal that really has none."], "caution": "Some of these results are doubtful; see the notes after them.", "values": {"electronic_permittivity": 2.54, "refractive_index": 1.59, "principal_refractive_indices": [1.59, 1.593, 1.602], "birefringence": 0.012, "reflectance_below_the_gap": 0.053, "electronic_polarisability_Å3_per_formula_unit": 12.6, "electronic_permittivity_tensor": [[2.53, 0, 0], [0, 2.56, 0], [0, 0, 2.54]], "born_charges_e": [{"site": "Ca", "mean": 2.54, "tensor": [[2.47, 0, 0.22], [0, 2.47, 0], [-0.32, 0, 2.68]]}, {"site": "Mn", "mean": 2.54, "tensor": [[2.64, 0, -0.31], [0, 2.56, 0], [0.37, 0, 2.42]]}, {"site": "S", "mean": 3.73, "tensor": [[3.66, 0, 0.18], [0, 3.98, 0], [-0.11, 0, 3.54]]}, {"site": "O1", "mean": -1.48, "tensor": [[-1.85, 0, -0.76], [0, -0.94, 0], [-0.72, 0, -1.63]]}, {"site": "O2", "mean": -1.51, "tensor": [[-1.66, 0, 0.58], [0, -1.03, 0], [0.72, 0, -1.85]]}, {"site": "O3", "mean": -1.64, "tensor": [[-1.35, -0.77, 0.02], [-0.75, -2.26, 0.08], [0.04, 0.06, -1.3]]}]}, "structure": {"cell": {"a": 8.132, "b": 5.306, "c": 7.2, "beta": 91.75}, "sites": [["Ca", "2a", 0, 0, 0], ["Mn", "2c", 0, 0, 0.5], ["S", "4i", 0.362, 0, 0.7372], ["O", "4i", 0.2527, 0, 0.5727], ["O", "4i", 0.2753, 0, 0.9131], ["O", "8j", 0.0311, 0.2706, 0.2666]], "relaxed_in": "r²SCAN+U (U = 1.7 eV on Mn)", "starting_structure": "a calculated one, made by putting other elements into a structure from the Materials Project or the Crystallography Open Database and relaxing it with the learned potential PET-OMat"}, "ground_state": {"method": "r²SCAN+U", "program": "dft", "energy_above_hull_meV_per_atom": 18, "magnetic_order": "antiferromagnetic"}, "notes_on_the_results": {"notes": ["The structure's stability wasn't tested in HSE06. In r²SCAN+U a vibration at Γ is imaginary, at 37i cm⁻¹."]}, "run_times": {"this_property": ["HSE06 single point (24 atoms, 12 k-points, spin-polarised): 50 s on 16 vCPUs (AMD EPYC).", "HSE06 DFPT permittivity and Born charges with their ground state (24 atoms, 12 k-points, spin-polarised): 9.2 min on 32 vCPUs (AMD EPYC).", "Together these used 5.1 vCPU-hours."]}}